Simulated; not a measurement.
{"formula": "Ba2TeSe", "space_group": "R3m", "property": "Bader charges", "method": {"name": "r²SCAN+rVV10, with Bader's analysis of the density", "program": "our DFT code", "known_error": "In our tests on over 100 crystals, our DFT code's and VASP's mean charges of an element differed by 0.01 e in the median, and by about 0.3 e at most, in perchlorates, where our DFT code's match a calculation with all the electrons."}, "notes": ["A Bader charge is not an oxidation state: in a salt it's usually smaller, and in an alloy it also counts how the atoms share the space.", "Our own script averages the atoms' charges, and gives any maximum of the density on a bond between two like atoms of a non-metal or metalloid to those atoms.", "The values leave out spin–orbit coupling.", "The remaining notes are on the crystal's structure and ground state.", "The gap in r²SCAN+rVV10 is typically 20 to 30% too narrow, by our tests.", "With spin–orbit coupling a gap in r²SCAN+rVV10 is usually too narrow, so it needn't be nearer the real one than the gap without."], "caution": "The crystal's structure or ground state is in some doubt; see the notes after the results.", "values": {"mean_charges_e": {"Ba": 1.41, "Te": -1.39, "Se": -1.44}, "mean_basin_volumes_Å3": {"Ba": 29.7, "Te": 52.8, "Se": 45.7}}, "structure": {"cell": {"a": 4.686, "c": 24.909}, "sites": [["Ba", "3a", 0, 0, 0], ["Ba", "3a", 0, 0, 0.1599], ["Te", "3a", 0, 0, 0.5794], ["Se", "3a", 0, 0, 0.7478]], "relaxed_in": "r²SCAN+rVV10", "starting_structure": "a calculated one from the Alexandria database"}, "ground_state": {"method": "r²SCAN+rVV10", "program": "our DFT code", "energy_above_hull_meV_per_atom": 102, "magnetic_order": "none"}, "notes_on_the_results": {"notes": ["The remaining notes are on the crystal's structure and ground state.", "Another structure of this formula, one from Alexandria in space group R-3m, lies 90 meV per atom below the crystal."]}, "run_times": {"this_property": ["Our DFT code, r²SCAN+rVV10 single point with Bader charges (4 atoms, 256 k-points): 17 s on 4 vCPUs (Intel Xeon)."]}}